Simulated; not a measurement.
{"material": "amorphous La₀.₆Zr₀.₄O₁.₄₆N₀.₁₆ on GaN", "family": "amorphous insulators on GaN and silicon carbide", "design": {"channel": "GaN", "host": "La", "guest": "Zr", "share": 0.4, "nitrogen": 0.1}, "what": "one cell of amorphous La₀.₆Zr₀.₄O₁.₄₆N₀.₁₆", "formula": "La22Zr15N6O54", "method": "Quenched from the melt with the learned potential PET-MAD, which also gave the vibrations, and relaxed with its cell in r²SCAN (our DFT code). The gap with vibrations is from one snapshot, so its difference from the gap at rest is noisy. A gap is at Γ. It passes over one filled level for every 20 anions, and up to as many empty ones that are spread over fewer than ten atoms. The optical permittivity is from r²SCAN in VASP.", "check_against_measurements": {"summary": "Barriers for holes were compared with 18 photoemission values from three groups, mostly of simple oxides on GaN. A change of insulator within one group's values was 0.63 eV off, against 1.03 eV for predicting no change, but among the metal oxides alone it was hardly better than predicting no change. Barriers for electrons failed the same check (1.6 eV off, no better than no change), and oxynitrides, the interface's own dipole and the other properties are unchecked.", "properties": {"barrier for holes": {"bar": "missed, with an error in a change of 0.63 eV, where 0.5 was allowed and predicting no change gives 1.03", "least_change_taken_as_resolved": "0.65 eV"}}, "failed": {"barrier for electrons": "an error in a change of 1.63 eV, against a bar of 0.50 and 1.60 for predicting no change"}}, "known_limit": "Against 12 measured cases on GaN and SiC, ten of this method's conduction edges were within about 0.8 eV, as often high as low. MgO's was about 3 eV too low, and that of an oxide of Al and Ti 1.5 eV too high. So a change in the barrier for electrons between insulators was no better than predicting none.", "caveats": ["By our own rule, a cell is partly crystallised if its cations' strongest Bragg peak is over half a perfect crystal's. Glassy ones have 0.15 to 0.4 of it, and some lie between.", "The hybrid's gaps of these glasses can miss those of real films by about 2 eV either way. Silica's is 9.9 eV against a measured 8.9 (Afanas'ev and Stesmans, 2000), and MgO's barriers on GaN are 2.3 eV for holes and 0.1 for electrons, against a measured 1.2 and 2.8 (Supardan and colleagues, 2019)."], "quench_ps": 13.8, "partly_crystallised": false, "density_g_cm3": 5.411, "optical_permittivity_zz": 4.202, "gap_ev": {"r2scan": 3.33, "hse06": 4.185, "dielectric_dependent_pbe0": 4.827, "dielectric_dependent_pbe0_with_vibrations": 4.679}, "cations": {"La": {"anions_around": 6.409, "median_bond_angstrom": 2.478}, "Zr": {"anions_around": 5.4, "median_bond_angstrom": 2.087}}, "largest_force_left_ev_angstrom": 0.054, "structure_from_learned_potential": {"lattice_angstrom": [[11.778, 0.0, 0.0], [0.0, 11.778, 0.0], [0.0, 0.0, 11.778]], "sites_fractional": [["O", 0.6543, 0.9838, 0.1917], ["Zr", 0.2226, 0.1294, 0.0396], ["N", 0.8988, 0.2935, 0.4194], ["O", 0.8749, 0.8641, 0.8473], ["La", 0.6725, 0.8497, 0.8534], ["Zr", 0.5013, 0.4362, 0.4893], ["N", 0.7941, 0.8935, 0.6046], ["La", 0.7153, 0.2298, 0.3508], ["O", 0.5304, 0.8079, 0.3193], ["O", 0.803, 0.1627, 0.6528], ["La", 0.1231, 0.8612, 0.2071], ["O", 0.4995, 0.1036, 0.346], ["O", 0.361, 0.2347, 0.0398], ["O", 0.465, 0.472, 0.3132], ["O", 0.9932, 0.3912, 0.1869], ["La", 0.9601, 0.7453, 0.9837], ["La", 0.0113, 0.2103, 0.2646], ["La", 0.8371, 0.4789, 0.4612], ["O", 0.5692, 0.1783, 0.6201], ["La", 0.672, 0.3195, 0.7191], ["O", 0.0659, 0.1985, 0.0104], ["O", 0.2306, 0.55, 0.2386], ["Zr", 0.295, 0.8762, 0.9683], ["La", 0.4318, 0.0812, 0.8099], ["N", 0.8234, 0.5872, 0.8932], ["O", 0.105, 0.2258, 0.6191], ["O", 0.7755, 0.0354, 0.9882], ["O", 0.0957, 0.5446, 0.0337], ["O", 0.4645, 0.4305, 0.6547], ["Zr", 0.4503, 0.1372, 0.5106], ["Zr", 0.8904, 0.5522, 0.7369], ["O", 0.334, 0.0803, 0.6168], ["La", 0.3808, 0.6727, 0.3363], ["N", 0.2506, 0.025, 0.8968], ["N", 0.3871, 0.2946, 0.4685], ["O", 0.1558, 0.7775, 0.0255], ["O", 0.4594, 0.4525, 0.0713], ["O", 0.3162, 0.7256, 0.8649], ["O", 0.8333, 0.2538, 0.9008], ["Zr", 0.4327, 0.3528, 0.9206], ["La", 0.164, 0.5992, 0.8076], ["La", 0.3016, 0.5905, 0.0477], ["La", 0.4599, 0.6164, 0.7556], ["O", 0.7558, 0.8335, 0.3721], ["O", 0.7152, 0.5091, 0.3114], ["O", 0.5697, 0.6906, 0.9274], ["Zr", 0.6024, 0.9582, 0.3522], ["O", 0.4896, 0.6136, 0.506], ["La", 0.1452, 0.0337, 0.5848], ["Zr", 0.9375, 0.2379, 0.5754], ["O", 0.7815, 0.8091, 0.0911], ["O", 0.374, 0.7446, 0.139], ["O", 0.3422, 0.2604, 0.8042], ["O", 0.8666, 0.3919, 0.6461], ["O", 0.5544, 0.9638, 0.5239], ["O", 0.7408, 0.0533, 0.4313], ["O", 0.2164, 0.7711, 0.3784], ["Zr", 0.9383, 0.8455, 0.6892], ["La", 0.6477, 0.7417, 0.5357], ["O", 0.7151, 0.4172, 0.0637], ["O", 0.4694, 0.9186, 0.9544], ["O", 0.982, 0.0837, 0.4815], ["La", 0.5511, 0.8143, 0.1041], ["O", 0.5882, 0.2874, 0.2091], ["O", 0.2242, 0.5526, 0.6257], ["Zr", 0.8848, 0.9428, 0.4425], ["O", 0.9948, 0.5768, 0.3759], ["La", 0.1079, 0.6702, 0.5067], ["Zr", 0.6887, 0.0345, 0.6187], ["O", 0.9806, 0.9457, 0.0544], ["O", 0.253, 0.9744, 0.1181], ["O", 0.5594, 0.2361, 0.8812], ["O", 0.0309, 0.9857, 0.7253], ["O", 0.6242, 0.0128, 0.7716], ["Zr", 0.829, 0.9756, 0.1398], ["O", 0.656, 0.3693, 0.5023], ["La", 0.6903, 0.21, 0.0313], ["O", 0.7834, 0.6104, 0.6056], ["Zr", 0.5958, 0.4617, 0.1936], ["O", 0.2063, 0.1892, 0.222], ["O", 0.9461, 0.9466, 0.2796], ["O", 0.6354, 0.6238, 0.1319], ["O", 0.3291, 0.4845, 0.8677], ["La", 0.7947, 0.6868, 0.2456], ["La", 0.3803, 0.2772, 0.2504], ["Zr", 0.6698, 0.5544, 0.9621], ["La", 0.9594, 0.3841, 0.9783], ["O", 0.5786, 0.7629, 0.7063], ["La", 0.2728, 0.3479, 0.6508], ["O", 0.0237, 0.4613, 0.808], ["O", 0.8313, 0.1541, 0.1935], ["O", 0.5773, 0.4624, 0.8504], ["O", 0.9826, 0.6948, 0.1794], ["La", 0.9489, 0.0707, 0.8942], ["O", 0.0175, 0.855, 0.522], ["Zr", 0.0657, 0.542, 0.2104], ["N", 0.0068, 0.6829, 0.7084]]}, "structure_after_r2scan": {"lattice_angstrom": [[11.529, 0.186, -0.065], [0.186, 11.879, -0.343], [-0.065, -0.343, 12.052]], "sites_fractional": [["O", 0.6582, 0.9604, 0.2077], ["Zr", 0.2295, 0.1337, 0.0398], ["N", 0.9006, 0.2844, 0.4127], ["O", 0.873, 0.8549, 0.8537], ["La", 0.6638, 0.8634, 0.8683], ["Zr", 0.4962, 0.4439, 0.4895], ["N", 0.797, 0.8947, 0.6095], ["La", 0.7067, 0.2121, 0.3473], ["O", 0.5275, 0.8016, 0.3208], ["O", 0.7942, 0.1686, 0.6471], ["La", 0.1335, 0.8543, 0.1952], ["O", 0.5157, 0.098, 0.3579], ["O", 0.3591, 0.2465, 0.0289], ["O", 0.4766, 0.484, 0.3155], ["O", 0.9824, 0.3985, 0.1769], ["La", 0.9551, 0.7351, 0.9844], ["La", 0.0116, 0.2226, 0.2445], ["La", 0.8373, 0.4723, 0.4571], ["O", 0.5579, 0.1803, 0.6158], ["La", 0.6617, 0.3281, 0.7077], ["O", 0.0668, 0.1962, 0.0224], ["O", 0.2401, 0.5116, 0.2319], ["Zr", 0.2933, 0.8843, 0.9436], ["La", 0.4272, 0.0972, 0.7962], ["N", 0.8318, 0.572, 0.8941], ["O", 0.099, 0.2304, 0.6238], ["O", 0.765, 0.027, 0.9968], ["O", 0.0977, 0.5375, 0.0384], ["O", 0.4795, 0.4327, 0.654], ["Zr", 0.4389, 0.1557, 0.4996], ["Zr", 0.8934, 0.5449, 0.7333], ["O", 0.3294, 0.0948, 0.6063], ["La", 0.3844, 0.6729, 0.3397], ["N", 0.2485, 0.0346, 0.8843], ["N", 0.3768, 0.3121, 0.4619], ["O", 0.1635, 0.7675, 0.999], ["O", 0.4563, 0.4525, 0.0782], ["O", 0.3129, 0.7528, 0.8196], ["O", 0.8469, 0.24, 0.9136], ["Zr", 0.4343, 0.3628, 0.9189], ["La", 0.1665, 0.6138, 0.8059], ["La", 0.2952, 0.5893, 0.0535], ["La", 0.4647, 0.623, 0.7554], ["O", 0.7546, 0.8195, 0.3928], ["O", 0.7266, 0.5261, 0.309], ["O", 0.5694, 0.694, 0.9345], ["Zr", 0.6067, 0.9446, 0.3672], ["O", 0.4807, 0.6189, 0.5154], ["La", 0.1424, 0.0326, 0.6117], ["Zr", 0.9323, 0.2318, 0.5683], ["O", 0.7838, 0.8004, 0.0843], ["O", 0.3585, 0.7418, 0.1549], ["O", 0.3407, 0.2779, 0.7977], ["O", 0.8646, 0.3879, 0.6429], ["O", 0.5578, 0.9487, 0.5307], ["O", 0.7449, 0.0442, 0.4398], ["O", 0.2038, 0.755, 0.3651], ["Zr", 0.9365, 0.8423, 0.6975], ["La", 0.6476, 0.7409, 0.5476], ["O", 0.7193, 0.4197, 0.061], ["O", 0.4664, 0.9164, 0.9605], ["O", 0.9854, 0.0712, 0.4941], ["La", 0.5398, 0.8104, 0.1127], ["O", 0.594, 0.2943, 0.2066], ["O", 0.2271, 0.5531, 0.6266], ["Zr", 0.8911, 0.933, 0.4509], ["O", 0.9958, 0.5728, 0.3732], ["La", 0.1108, 0.6679, 0.5069], ["Zr", 0.6852, 0.0345, 0.6231], ["O", 0.9842, 0.9394, 0.067], ["O", 0.2503, 0.9755, 0.1009], ["O", 0.5607, 0.2436, 0.8764], ["O", 0.0234, 0.9827, 0.7438], ["O", 0.6191, 0.0194, 0.7724], ["Zr", 0.8261, 0.969, 0.1435], ["O", 0.6522, 0.3681, 0.4859], ["La", 0.6925, 0.2143, 0.0264], ["O", 0.777, 0.5987, 0.6085], ["Zr", 0.6099, 0.4671, 0.1957], ["O", 0.2129, 0.203, 0.2116], ["O", 0.9339, 0.9165, 0.2856], ["O", 0.6346, 0.6252, 0.1339], ["O", 0.3355, 0.5029, 0.8725], ["La", 0.8034, 0.6966, 0.2485], ["La", 0.3664, 0.3246, 0.2312], ["Zr", 0.6737, 0.5578, 0.9656], ["La", 0.9653, 0.3882, 0.9663], ["O", 0.585, 0.7642, 0.7189], ["La", 0.2602, 0.3556, 0.6474], ["O", 0.0368, 0.4608, 0.7996], ["O", 0.8304, 0.144, 0.1931], ["O", 0.5795, 0.4649, 0.8565], ["O", 0.9959, 0.6924, 0.1784], ["La", 0.9516, 0.0614, 0.9119], ["O", 0.027, 0.8515, 0.5387], ["Zr", 0.0683, 0.5366, 0.2123], ["N", 0.0029, 0.6762, 0.7029]]}, "run_times": ["r²SCAN and HSE06 on the channel's crystal in our DFT code (4 atoms): 11 s on 16 vCPUs (Intel Xeon).", "melt, quench and vibrations of the glass with PET-MAD, 6 runs (97 atoms): 1,622 to 1,742 s each on 4 vCPUs (AMD EPYC).", "r²SCAN relaxation of the glass in our DFT code, 6 runs (97 atoms): 232 to 1,474 s each on 16 vCPUs (AMD EPYC, Intel Xeon).", "levels of the glass in our DFT code, once with HSE06 and twice with dielectric-dependent PBE0, 6 runs (97 atoms): 273 to 1,194 s each on 16 vCPUs (AMD EPYC, Intel Xeon).", "melt and quench of the insulator on the channel with PET-MAD, 10 runs (276 atoms): 1,231 to 2,625 s each on 16 vCPUs (AMD EPYC).", "r²SCAN relaxation of the stack in our DFT code, 10 runs (366 atoms): 362 to 1,132 s each on 16 vCPUs (AMD EPYC, Intel Xeon)."]}